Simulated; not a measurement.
{"step": "SiF3N(CH3)2* → N(CH3)2* + SiF3*", "face": "tetragonal MoSi₂(112)", "about": "Part of a network of reactions for the thermal atomic layer deposition of MoSi2 on itself. The slab was cut from the crystal at rev-vdW-DF2's lattice (a = 3.215, c = 7.867 Å), and is 8.3 Å thick, with its lowest 57% of atoms held and Si outermost. In rev-vdW-DF2 it had the lowest surface energy of 19 endings of 9 low-index faces that aren't polar, each in its smallest cell, at chemical potentials midway between those of the film's equilibria with its two neighbouring solids. In rev-vdW-DF2's tests of this slab with Cl, CO and an adatom, a finer k-mesh than the energies' moved an energy of adsorption by up to 0.02 eV (1.8%), a wider cell (where the site was the same) by 0.03 eV (2.3%), and more held layers by 0.09 eV (7.4%), where the percentages are of those energies' mean size. Its outer atoms shift off their symmetric places, in patterns that lie within 0.02 eV a cell of one another. The film is taken to be this form of the crystal, though it may grow in another, or be amorphous.", "method": "Plane-wave PAW DFT in our DFT code. rev-vdW-DF2 made the structures and vibrations, from starts that learned potentials proposed, and r²SCAN+rVV10, optB88-vdW and RPBE are single points on those structures. optB88-vdW is close kin to rev-vdW-DF2, so their agreement shows little, and RPBE has no dispersion, so it binds large fragments too weakly. A star marks what is adsorbed. Each fragment is alone in its cell on a clean face, where a film that grows is crowded and rough. Energies are electronic, with no zero-point energy unless they say so. The slab is Mo24Si60, with its lowest 48 atoms held, in a cell of 1.24 nm² by 27.5 Å, with a dipole correction. Its k-mesh is 2×2 shifted for structures and 3×3 for energies, which are extrapolated from a Gaussian smearing of 0.2 eV. Each energy had a search for lower electronic states. rev-vdW-DF2's also tested for a magnet, and the other methods have spin only where it found one. Wavenumbers are with the slab held still, so by the reduced mass the stretch of a bond to one of its atoms is too low, by up to about half where that atom is much the lighter. Reactants and products are each at their lowest found, and apart, from runs that aren't among those timed here. For a metal complex that any cycle doses, a whole silane, H2, O2, O3 and N2O, that is only among the forms in which it lands from the gas. Free molecules and solids were relaxed in rev-vdW-DF2 too, in cells and meshes of their own, and each method has one cutoff for them and the slab. Atoms count as bonded within 1.22 times the sum of their covalent radii plus 0.1 Å, and hollows of different stacking aren't told apart.", "search": "The learned potential PET-MAD began 18 scans and 40 guesses with the bonds half made, and refined the lowest, which it also tried at 24 other places. Another learned potential climbed from 32 copies of the lowest tops. DFT tried 3 of the lowest paths, and a lower one may exist. Moves between sites and conformers are taken to be faster than the step. One calculator jumped between all these structures, which is the likely cause of any warning on its trajectory's energy.", "known_errors": ["Against 15 barriers of small molecules on Ru, Rh, Ir and NiAl, derived from measurements (three are those of functionals that match molecular beams, one of them RPBE), the mean absolute error was 0.41 eV (46% of the mean size) in rev-vdW-DF2, 0.50 (55%) in r²SCAN+rVV10, 0.35 (39%) in optB88-vdW and 0.16 (18%) in RPBE. On average rev-vdW-DF2 put the 7 from the gas 0.56 eV (77%) too low, the 5 splittings on the surface 0.29 eV (31%) too low and the 3 recombinations 0.28 eV (22%) too high. In rev-vdW-DF2, 29 differences between them of over 0.2 eV (0.87 on average) were 58% off, and 86% had the right sign. So rev-vdW-DF2 missed our pass mark (0.2 eV and 25%, with differences under 50% off and 85% right in sign). RPBE met it. Trends between faces are barely tested. No measured case had a halogen, a precursor or a large ligand, or was on Mo or a silicide.", "A random 162 steps were searched again on PET-MAD alone, about three times as hard and from another seed. In rev-vdW-DF2 its top was over 0.1 eV lower (about 14% of a typical barrier) in 24, and that much higher in 11. Only 10 of the lower ones were converged saddles that lead to the products, and those were at most 0.5 eV lower.", "As a test of the program alone, VASP made r²SCAN+rVV10 single points on the same structures for 1099 steps of smaller fragments without spin. Its barriers differed from our DFT code's by a mean 0.004 eV (0.6% of their mean size), and by at most 0.03."], "outcome": "The top is a saddle that was converged on DFT's forces, with a negative curvature along its mode. DFT relaxations from its two sides gave the structures before and after it. Those could stop at 0.05 eV/Å, so either may be a shelf and no true minimum.", "top_above_the_reactants_eV": {"rev-vdW-DF2": 0.62, "r²SCAN+rVV10": 0.7, "optB88-vdW": 0.66, "RPBE": 0.77, "range": "0.15 eV, 22% of their mean size (0.08 eV without RPBE)"}, "top_above_the_free_molecule_eV": {"rev-vdW-DF2": -0.21, "r²SCAN+rVV10": -0.27, "optB88-vdW": -0.23, "RPBE": 0.98, "range": "1.25 eV, 296% of their mean size (0.06 eV without RPBE)", "signs": "differ, but only by RPBE's"}, "reaction_energy_eV": {"rev-vdW-DF2": -0.59, "r²SCAN+rVV10": -0.52, "optB88-vdW": -0.61, "RPBE": -0.98, "range": "0.46 eV, 68% of their mean size (0.09 eV without RPBE)", "signs": "agree"}, "rates": {"about": "By transition-state theory, at kT/h over the highest in free energy of the top and the two sides, with no tunnelling, diffusion or count of equivalent paths. Where two fragments meet, a constant is per site, and is to be multiplied by both coverages. The adsorbate's atoms vibrate harmonically on a rigid slab, with imaginary modes and those under 50 cm⁻¹ raised to that, which understates the entropy of what is loosely bound.", "°C": [200, 300, 400], "forward": {"rev-vdW-DF2_zero_point_change_to_the_top_eV": -0.01, "rev-vdW-DF2_prefactor_over_the_top_at_300_°C_per_s": "7.4e+11", "log10_rate_constant_per_s": {"rev-vdW-DF2": [5.4, 6.5, 7.3], "r²SCAN+rVV10": [4.5, 5.8, 6.7], "optB88-vdW": [5.0, 6.2, 7.0], "RPBE": [3.7, 5.1, 6.1], "range": [1.7, 1.4, 1.2], "range_without_RPBE": [0.9, 0.7, 0.6]}}, "backward": {"rev-vdW-DF2_zero_point_change_to_the_top_eV": 0.05, "rev-vdW-DF2_prefactor_over_the_top_at_300_°C_per_s": "4.7e+10", "log10_rate_constant_per_s": {"rev-vdW-DF2": [-2.6, -0.3, 1.3], "r²SCAN+rVV10": [-2.8, -0.5, 1.1], "optB88-vdW": [-3.3, -0.9, 0.8], "RPBE": [-8.5, -5.2, -2.9], "range": [5.9, 4.9, 4.2], "range_without_RPBE": [0.7, 0.6, 0.5]}}, "from_the_gas": {"about": "Of an ideal gas that is trapped at every collision, and then either leaves or takes this step, on 15 sites a nm².", "collisions_per_site_and_s_at_10_Pa": [7100.0, 6500.0, 6000.0], "log10_chance_per_collision": {"rev-vdW-DF2": [-4.3, -4.5, -4.6], "r²SCAN+rVV10": [-3.6, -4.0, -4.1], "optB88-vdW": [-4.0, -4.3, -4.4], "RPBE": [-16.9, -14.9, -13.5], "range": [13.3, 10.9, 9.4], "range_without_RPBE": [0.7, 0.5, 0.5]}}}, "in_rev-vdW-DF2": {"apart": {"SiF3N(CH3)2*": "N to 1 Si", "N(CH3)2*": "N to 1 Si", "SiF3*": "Si to 1 Si"}, "along_the_path": {"before": {"eV_against_the_top_on_the_structures_mesh": -0.62, "parting_N5–Si10_Å": 1.77, "bonded": "N to 1 Si"}, "top": {"eV_against_the_top_on_the_structures_mesh": 0.0, "parting_N5–Si10_Å": 1.92, "bonded": "N to 1 Si"}, "after": {"eV_against_the_top_on_the_structures_mesh": -0.47, "parting_N5–Si10_Å": 3.65, "bonded": "N to 1 Si; Si to 1 Si"}}, "at_the_top": {"bonds_to_the_slab_Å": {"N5–Si(s)": [1.94]}, "own_bonds_Å": {"C1–N5": 1.5, "N5–C6": 1.5, "N5–Si10": 1.92, "Si10–F11": 1.61, "Si10–F12": 1.6, "Si10–F13": 1.62}, "bader_charge_e": -0.4, "bader_charges_e": {"C1": 0.26, "N5": -1.5, "C6": 0.27, "Si10": 2.93, "F11": -0.84, "F12": -0.86, "F13": -0.88}, "work_function_eV": {"clean": 4.58, "with_it": 4.38}, "largest_move_of_a_slab_atom_Å": 0.37, "wavenumbers_cm-1": "72i 39 58 67 86 141 191 209 246 264 281 307 315 328 348 417 482 569 758 820 847 871 976 1073 1087 1153 1193 1379 1407 1420 1427 1441 1450 2937 2942 3013 3014 3047 3059", "structure_Å": "C1 0.00 0.00 2.31; H2 0.09 -0.11 3.40; H3 0.35 0.99 1.99; H4 0.61 -0.76 1.80; N5 -1.44 -0.14 1.91; C6 -2.23 0.87 2.69; H7 -2.11 0.69 3.76; H8 -1.84 1.87 2.44; H9 -3.29 0.81 2.42; Si10 -2.06 -1.93 2.21; F11 -1.18 -2.10 3.55; F12 -3.56 -1.56 2.66; F13 -2.21 -3.52 1.91; Si(s) -1.61 0.19 0.01"}}, "notes": ["SiF3N(CH3)2* is taken as it lands from the gas, with no full bond from its Si to the slab. A form with one may be much lower, and may be the one in which it lands on another face.", "In RPBE the reactant lies above the free molecule at this structure, so that method's rates here mean little."], "run_times": ["a search for a fragment's poses with the learned potential PET-MAD (97 atoms): 753 s on 16 vCPUs (AMD EPYC).", "a search for a step's saddles with the learned potential PET-MAD (97 atoms): 1,590 s on 16 vCPUs (AMD EPYC).", "rev-vdW-DF2 search for a saddle and its ends in our DFT code, with the learned potential PET-MAD choosing the steps, 3 runs (97 atoms): 726 to 4,617 s each on 16 vCPUs (AMD EPYC).", "rev-vdW-DF2 relaxation of a slab in our DFT code (84 atoms): 23 s on 16 vCPUs (AMD EPYC).", "rev-vdW-DF2 single point on a slab in our DFT code, with a search for lower electronic states, 3 runs (84 to 97 atoms): 18 to 393 s each on 16 vCPUs (AMD EPYC, Intel Xeon).", "r²SCAN+rVV10 single point on a slab in our DFT code, with a search for lower electronic states, 2 runs (84 to 97 atoms): 123 to 188 s each on 16 vCPUs (AMD EPYC).", "optB88-vdW single point on a slab in our DFT code, with a search for lower electronic states, 2 runs (84 to 97 atoms): 34 to 70 s each on 16 vCPUs (AMD EPYC).", "RPBE single point on a slab in our DFT code, with a search for lower electronic states, 2 runs (84 to 97 atoms): 23 to 45 s each on 16 vCPUs (AMD EPYC).", "searches for saddles and their ends with a learned potential, and not DFT (97 atoms): 29 s on one shared H100.", "rev-vdW-DF2 relaxation of a held top in our DFT code, with the learned potential PET-MAD choosing the steps (97 atoms): 89 s on 16 vCPUs (AMD EPYC).", "rev-vdW-DF2 force constants of an adsorbate by finite differences in our DFT code, 3 runs (97 atoms): 484 to 574 s each on 16 vCPUs (AMD EPYC)."]}